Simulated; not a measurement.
{"formula": "YCrTeO6", "space_group": "P-31c", "property": "electric field gradients and quadrupole couplings", "method": {"name": "r²SCAN+U (U = 1 eV on Cr)", "program": "dft", "known_error": "In our tests on 74 crystals, none a known magnet or with a U, 83 quadrupole couplings lay typically 10% from the measured ones, but small ones can be far off, and in four salts with nearly degenerate d orbitals Fe's Mössbauer splittings were mostly 1.6 to 3 times too large."}, "notes": ["The gradients are for atoms at rest. Vzz is the tensor's principal value of largest size. A coupling is the size of eQVzz/h, for the isotope's tabulated quadrupole moment Q (Stone, IAEA, INDC(NDS)-0833, 2021).", "Spin–orbit coupling is left out, which can move the gradients at and beside Te. In our tests it moved some heavy elements' by next to nothing, and Bi's in Bi₂Se₃ by over half.", "The gradients are those of the magnetic state, whose order, uneven filling of the orbitals or slight distortion can give a site a gradient or an asymmetry that the structure's symmetry forbids. Where it makes a site's atoms differ, the largest is given. An NQR line leaves out the hyperfine field of that order, which would split it.", "The remaining notes are on the crystal's structure and ground state.", "In our tests on oxides, the gap in r²SCAN with a U missed measured ones by 0.5 eV on average, and was about as often too wide as too narrow.", "r²SCAN+U can choose the wrong magnetic order, or give one to a crystal that really has none."], "caution": "The crystal's structure or ground state is in some doubt; see the notes after the results.", "structure": {"cell": {"a": 5.121, "c": 9.728}, "sites": [["Y", "2b", 0, 0, 0], ["Cr", "2c", "1/3", "2/3", 0.25], ["Te", "2d", "2/3", "1/3", 0.25], ["O", "12i", 0.009, 0.3655, 0.6403]], "relaxed_in": "r²SCAN+U (U = 1 eV on Cr)", "starting_structure": "a calculated one from the Materials Project"}, "values": {"sites": {"Y": {"Vzz_1e21_V_per_m2": -3.44, "asymmetry": 0.0}, "Cr": {"Vzz_1e21_V_per_m2": 0.89, "asymmetry": 0.02, "isotope": "53Cr", "quadrupole_coupling_size_MHz": 3.23, "highest_NQR_line_MHz": 1.61}, "Te": {"Vzz_1e21_V_per_m2": 3.05, "asymmetry": 0.04}, "O": {"Vzz_1e21_V_per_m2": 9.73, "asymmetry": 0.72, "Vzz_axis": "towards a neighbouring Te", "isotope": "17O", "quadrupole_coupling_size_MHz": 6.02, "highest_NQR_line_MHz": 1.67}}}, "ground_state": {"method": "r²SCAN+U", "program": "dft", "energy_above_hull_meV_per_atom": 0, "magnetic_order": "antiferromagnetic"}, "notes_on_the_results": {"notes": ["By Löwdin's projections, O's p orbital along the axis of Vzz holds 1.52 electrons, and the two across it 1.77 each on average. These counts move charge from anions to cations, so they compare only between sites with like neighbours, and to about 0.03 electron. They can explain a change of tens of percent in a gradient, but no smaller one.", "The remaining notes are on the crystal's structure and ground state.", "Learned potentials relaxed some other structures of this formula and put them higher, and DFT didn't calculate them, so one may still be lower."]}, "run_times": {"this_property": ["r²SCAN+U single point with electric field gradients (36 atoms, 128 k-points, spin-polarised): 3.0 min on 16 vCPUs (Intel Xeon).", "r²SCAN+U single point (36 atoms, 128 k-points, spin-polarised): 78 s on 16 vCPUs (AMD EPYC).", "Together these used 69 vCPU-minutes."]}}